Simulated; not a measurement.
{"formula": "Ca3Bi5", "space_group": "I-4m2", "property": "relaxed structure and formation energy", "method": {"name": "r²SCAN+rVV10", "program": "dft"}, "notes": ["The values with spin–orbit coupling rest on a further run, with no atom moved. All the others leave it out.", "The hull is built from a list of measured and predicted phases of these elements, in the same method. Most of those were relaxed by a learned potential and then loosely by DFT, which in a few left the potential's cell as it was.", "Without spin–orbit coupling, which lowers free atoms of Tl, Pb, Bi and Po, the cohesive energy is too high.", "The states at the Fermi level are averaged over about 0.1 eV.", "A label such as Ca1 counts that element's sites, in the structure's order.", "The formation energy is relative to fcc Ca and rhombohedral Bi.", "Our list of phases has no other structure of this formula, so none was compared."], "structure": {"cell": {"a": 4.763, "c": 21.458}, "sites": [["Ca", "2a", 0, 0, 0], ["Ca", "4f", 0, 0.5, 0.1396], ["Bi", "2b", 0, 0, 0.5], ["Bi", "4e", 0, 0, 0.2587], ["Bi", "4f", 0, 0.5, 0.6216]], "relaxed_in": "r²SCAN+rVV10", "before_relaxation": {"source": "a calculated one from the Alexandria database", "space_group": "I-4m2", "cell": {"a": 4.81, "c": 21.769}, "sites": [["Ca", "2a", 0, 0, 0], ["Ca", "4f", 0, 0.5, 0.1392], ["Bi", "2b", 0, 0, 0.5], ["Bi", "4e", 0, 0, 0.2573], ["Bi", "4f", 0, 0.5, 0.62]]}}, "values": {"formation_energy_eV_per_atom": -0.625, "energy_above_hull_meV_per_atom": 90, "cohesive_energy_eV_per_atom": 3.05, "band_gap_eV": 0.0, "states_at_fermi_level_per_eV_per_atom": 0.43, "unenhanced_sommerfeld_coefficient_mJ_per_K2_per_mol_of_atoms": 1.01, "density_g_per_cm3": 7.95, "volume_Å3_per_atom": 30.43, "magnetic_order": "none", "formation_energy_with_spin_orbit_eV_per_atom": -0.617, "band_gap_with_spin_orbit_eV": 0.0, "states_at_fermi_level_with_spin_orbit_per_eV_per_atom": 0.36, "dimensions_of_bonding": 3, "is_polar": false, "nearest_neighbours_Å": {"Ca–Bi": 3.23}, "neighbours": {"Ca1": "8 Bi (4 at 3.37 and 4 at 3.53 Å) and 4 Ca at 3.83 Å", "Ca2": "10 Bi at 3.23 to 3.83 Å and 2 Ca at 3.83 Å", "Bi1": "8 Ca (4 at 3.37 and 4 at 3.83 Å) and 4 Bi at 3.53 Å [cuboctahedron]", "Bi2": "4 Ca (2 at 3.23 and 2 at 3.49 Å) and 6 Bi (4 at 3.39 and 2 at 3.50 Å)", "Bi3": "6 Ca (4 at 3.39 and 2 at 3.53 Å) and 4 Bi (2 at 3.50 and 2 at 3.53 Å)"}, "lowest_mixture_of_other_formulas": [{"formula": "CaBi2", "space_group": "Cmcm", "share_of_atoms": 0.781, "formation_energy_eV_per_atom": -0.641, "structure_is_from": "the Materials Project"}, {"formula": "Ca11Bi10", "space_group": "I4/mmm", "share_of_atoms": 0.219, "formation_energy_eV_per_atom": -0.98, "structure_is_from": "the Materials Project"}], "energy_above_that_mixture_meV_per_atom": 90}, "notes_on_the_results": {"notes": ["DFT reaches this structure both by itself and after a learned potential has taken the relaxation's first steps. No distortion of lower symmetry was looked for, except any that an order of spins or orbitals brings, so the crystal may be unstable against one.", "No moments survive from a start with parallel spins."], "on_the_method": {"known_error": "On compounds with a large volume per atom in our tests, it missed measured formation enthalpies by 0.06 eV per atom and volumes by 1.7% on average. Its competing phases and elements may have used any of our builds. Put on one zero, their energies agreed within 0.13 meV per atom in nine of ten, but about one magnetic run in fifty ended in another state."}}, "run_times": {"relaxation_and_ground_state": ["The learned potential PET-MAD, first guess at the structure, which DFT may not use (8 atoms): 13 s on 4 vCPUs (Intel Xeon).", "r²SCAN+rVV10 single point, 5 runs (8 atoms): from 13 s (75 k-points, spin-polarised) to 34 s (512 k-points) on 4 vCPUs (AMD EPYC), summing to 97 s.", "r²SCAN+rVV10 relaxation, 2 runs (8 atoms): 12 s (243 k-points, 6 steps) and 21 s (144 k-points, 12 steps) on 16 vCPUs (AMD EPYC).", "r²SCAN+rVV10 relaxation (8 atoms, 64 k-points, 5 steps): 21 s on 4 vCPUs (AMD EPYC).", "r²SCAN+rVV10 single point with band energies (8 atoms, 243 k-points, bands at 87 k-points): 12 s on 16 vCPUs (AMD EPYC).", "r²SCAN+rVV10 single point with density of states (8 atoms, 72 k-points, 576-point k-mesh for the density of states): 33 s on 4 vCPUs (AMD EPYC).", "r²SCAN+rVV10+SOC single point with density of states (8 atoms, 72 k-points, 576-point k-mesh for the density of states): 24 s on 16 vCPUs (AMD EPYC).", "Together these used 29 vCPU-minutes."]}}